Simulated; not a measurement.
{"formula": "Ba3O2Cl", "space_group": "C2/m", "property": "relaxed structure and formation energy", "method": {"name": "r²SCAN+rVV10", "program": "dft"}, "notes": ["A label such as Ba1 counts that element's sites, in the structure's order.", "The formation energy is relative to bcc Ba, O₂ molecules and Cl₂ molecules.", "Our list of phases has no other structure of this formula, so none was compared.", "Its gap is called direct or indirect in the zone of the magnetic cell, which is twice as large as the crystal's primitive cell and folds its bands.", "r²SCAN+rVV10 can choose the wrong magnetic order, or give one to a crystal that really has none."], "values": {"formation_energy_eV_per_atom": -2.608, "energy_above_hull_meV_per_atom": 55, "cohesive_energy_eV_per_atom": 4.89, "band_gap_eV": 0.49, "gap_is_direct": false, "least_direct_gap_eV": 0.54, "density_g_per_cm3": 4.17, "volume_Å3_per_atom": 31.81, "magnetic_order": "antiferromagnetic", "kind_of_order_is_decided_in_this_method": true, "net_moment_μB_per_formula_unit": 0.0, "dimensions_of_bonding": 3, "is_polar": false, "nearest_neighbours_Å": {"Ba–O": 2.45, "Ba–Cl": 3.21}, "neighbours": {"Ba1": "2 O at 2.45 and 2.52 Å (80° apart) and 2 Cl at 3.21 Å [BaO₂Cl₂, all to one side, with angles of 80, 83, 84 and 136°]", "Ba2": "3 O (1 at 2.50 and 2 at 2.57 Å) and 3 Cl (1 at 3.30 and 2 at 3.49 Å)", "Ba3": "3 O (1 at 2.47 and 2 at 2.58 Å) and 1 Cl at 3.50 Å [BaO₃Cl, all to one side, with angles of 67, 77, 111 and 113°]", "O1": "4 Ba (1 at 2.45, 1 at 2.52 and 2 at 2.58 Å)", "O2": "4 Ba (1 at 2.47, 1 at 2.50 and 2 at 2.57 Å)", "Cl": "6 Ba at 3.21 to 3.50 Å"}, "shortest_distances_of_other_pairs_Å": {"Ba–Ba": 3.8}, "lowest_mixture_of_other_formulas": [{"formula": "BaO", "space_group": "Fm-3m", "share_of_atoms": 0.5, "formation_energy_eV_per_atom": -2.831, "structure_is_from": "the Materials Project"}, {"formula": "Ba2OCl2", "space_group": "Ibam", "share_of_atoms": 0.417, "formation_energy_eV_per_atom": -2.994, "structure_is_by_analogy": true}, {"formula": "Ba", "share_of_atoms": 0.083}], "energy_above_that_mixture_meV_per_atom": 55}, "structure": {"cell": {"a": 22.197, "b": 4.241, "c": 8.198, "beta": 98.49}, "sites": [["Ba", "4i", 0.065, 0, 0.373], ["Ba", "4i", 0.2425, 0, 0.8005], ["Ba", "4i", 0.4122, 0, 0.1748], ["O", "4i", 0.0497, 0, 0.6632], ["O", "4i", 0.3011, 0, 0.0848], ["Cl", "4i", 0.3291, 0, 0.5062]], "relaxed_in": "r²SCAN+rVV10", "before_relaxation": {"source": "a calculated one from the Alexandria database", "space_group": "C2/m", "cell": {"a": 23.174, "b": 4.332, "c": 8.175, "beta": 100.3}, "sites": [["Ba", "4i", 0.0611, 0, 0.3692], ["Ba", "4i", 0.238, 0, 0.7974], ["Ba", "4i", 0.4123, 0, 0.1686], ["O", "4i", 0.0518, 0, 0.6683], ["O", "4i", 0.3023, 0, 0.0842], ["Cl", "4i", 0.3313, 0, 0.5341]]}}, "notes_on_the_results": {"notes": ["DFT reaches this structure both by itself and after a learned potential has taken the relaxation's first steps. No distortion of lower symmetry was looked for, except any that an order of spins or orbitals brings, so the crystal may be unstable against one.", "The hull is built from a list of measured and predicted phases of these elements, in the same method. Most of those were relaxed by a learned potential and then loosely by DFT, which in a few left the potential's cell as it was. Unlike the crystal, the competing phases and elements weren't searched for opposed orders of spins that no one atom holds, which could lower some of them.", "Through its 2 O and 2 Cl, Ba1 shares edges with 4 Ba, and corners with 8 Ba (Ba–O/Cl–Ba 83 to 149°). Through its 3 O and 3 Cl, Ba2 shares edges with 9 Ba, and corners with 6 Ba (Ba–O/Cl–Ba 105 to 176°). Through its 3 O and 1 Cl, Ba3 shares edges with 4 Ba, and corners with 6 Ba (Ba–O/Cl–Ba 108 to 176°).", "Each spin is spread over several atoms or lies between them. The spin density's absolute value adds up to 0.61 μB per formula unit, and the moments within atomic spheres, without their signs, to 0.02. The state that counts as parallel spins has a net moment of 0.49 μB per formula unit."], "on_the_method": {"known_error": "On compounds with a large volume per atom in our tests, it missed measured formation enthalpies by 0.06 eV per atom and volumes by 1.7% on average. Its competing phases and elements may have used any of our builds. Put on one zero, their energies agreed within 0.13 meV per atom in nine of ten, but about one magnetic run in fifty ended in another state."}}, "run_times": {"relaxation_and_ground_state": ["The learned potential PET-MAD, first guess at the structure, which DFT may not use (12 atoms): 14 s on 4 vCPUs (Intel Xeon).", "r²SCAN+rVV10 single point, 2 runs (12 atoms): 19 s (60 k-points, light settings) and 49 s (36 k-points, spin-polarised) on 4 vCPUs (Intel Xeon).", "r²SCAN+rVV10 single point, 12 runs: from 10 s (12 atoms, 60 k-points, spin-polarised, light settings) to 55 s (12 atoms, 240 k-points, spin-polarised) on 16 vCPUs (Intel Xeon), summing to 4.4 min.", "r²SCAN+rVV10 relaxation, 3 runs (12 atoms): from 21 s (60 k-points, spin-polarised, 7 steps) to 50 s (135 k-points, spin-polarised, 6 steps) on 16 vCPUs (Intel Xeon), summing to 1.7 min.", "r²SCAN+rVV10 single point, 14 runs (spin-polarised, light settings): from 37 s (12 atoms, 60 k-points) to 2.7 min (24 atoms, 40 k-points) on 4 vCPUs (Intel Xeon), summing to 20 min.", "r²SCAN+rVV10 single point, 3 runs (24 atoms, 120 k-points, spin-polarised): 83 to 99 s each on 16 vCPUs (Intel Xeon), summing to 4.4 min.", "r²SCAN+rVV10 single point with band energies, 2 runs (24 atoms, 120 k-points, spin-polarised): 2.0 min (bands at 31 k-points) and 2.7 min (bands at 146 k-points) on 16 vCPUs (Intel Xeon).", "Together these used 5.5 vCPU-hours."]}}